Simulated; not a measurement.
{"formula": "As2Se3", "space_group": "P2_1/m", "property": "effective masses", "method": {"name": "r²SCAN+rVV10 without spin–orbit coupling or phonons, as the bare bands' conductivity masses, averaged over each edge's carriers at 300 K", "program": "The DFT code and BoltzTraP2 26.3.1", "known_error": "In our tests against HSE06 with spin–orbit coupling, r²SCAN's mean masses were 8% off for the electrons of 12 semiconductors and 13% off for the holes of nine, which were mostly too light."}, "notes": ["The layers lie in the ab plane.", "A carrier's mass is the harmonic mean over directions.", "The distance to the next band is the least at one k-point, among the states within 0.1 eV of the edge.", "Coordinates of k are in the reciprocal axes of the conventional cell."], "caution": "The crystal's structure or ground state is in some doubt; see the notes after the results.", "structure": {"cell": {"a": 6.52, "b": 15.192, "c": 9.899, "beta": 102.83}, "sites": [["As", "2e", 0.3797, 0.25, 0.2232], ["As", "2e", 0.5867, 0.25, 0.8049], ["As", "4f", 0.0931, 0.1317, 0.8226], ["As", "4f", 0.1026, 0.6186, 0.7974], ["As", "4f", 0.4092, 0.5146, 0.1784], ["Se", "2a", 0, 0, 0], ["Se", "2e", 0.192, 0.25, 0.6608], ["Se", "2e", 0.7517, 0.25, 0.3488], ["Se", "2e", 0.981, 0.25, 0.9773], ["Se", "4f", 0.2139, 0.5025, 0.6602], ["Se", "4f", 0.2576, 0.1275, 0.3503], ["Se", "4f", 0.3054, 0.6229, 0.3409], ["Se", "4f", 0.484, 0.1262, 0.9794]], "relaxed_in": "r²SCAN+rVV10", "starting_structure": "a guess, made by putting other elements into another crystal's structure, and relaxing or resizing it with learned potentials"}, "values": {"electron_mass_mₑ": 0.21, "electron_masses_by_direction_mₑ": {"at 6° from the normal to the bc plane": 0.12, "along b": 0.19, "at 6° from c": 1.0}, "electron_mass_within_layers_mₑ": 0.15, "electron_density_of_states_mass_mₑ": 0.26, "effective_density_of_conduction_states_at_300_K_per_cm3": 3.3e+18, "conduction_bottom_at": "Γ", "distance_to_the_next_conduction_band_eV": 0.29, "hole_mass_mₑ": 0.5, "hole_masses_by_direction_mₑ": {"at 23° from the normal to the bc plane": 0.26, "along b": 0.8, "at 6° from [10−1]": 1.1}, "hole_mass_within_layers_mₑ": 0.49, "hole_density_of_states_mass_mₑ": 1.9, "effective_density_of_valence_states_at_300_K_per_cm3": 6.8e+19, "valence_top_at": "near k = (0.14, 0.34, −0.5)", "distance_to_the_next_valence_band_eV": 0.0}, "measured": ["Measured on As2Se3 (phase not stated): electron mass 0.36 m_e."], "ground_state": {"method": "r²SCAN+rVV10", "program": "dft", "energy_above_hull_meV_per_atom": 29, "magnetic_order": "none"}, "notes_on_the_results": {"notes": ["The remaining notes are on the crystal's structure and ground state.", "The crystal lies 29 meV per atom above another structure of this formula, a measured one (COD 9011471) in space group P2_1/c.", "At its size, the gap in r²SCAN+rVV10 is typically 20 to 40% too narrow, by our tests, and can be under half the real one."]}, "run_times": {"this_property": ["r²SCAN+rVV10 single point with band energies, 7 runs (40 atoms, 24 k-points): from 27 s (bands at 1 k-point) to 4.2 min (bands at 267 k-points) on 16 vCPUs (AMD EPYC), summing to 20 min.", "BoltzTraP2, band interpolation and Boltzmann transport (40 atoms, 9 bands, 683 irreducible k-points): 13 s on 4 vCPUs (AMD EPYC).", "Together these used 5.3 vCPU-hours."]}}